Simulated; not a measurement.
{"formula": "WO3", "space_group": "P2_1/c", "property": "infrared spectrum", "method": {"name": "r²SCAN, from the harmonic vibrations at Γ and the Born charges", "program": "dft", "known_error": "In our tests of r²SCAN on 200 measured infrared and Raman lines of 41 crystals, half of the frequencies were within 1.6% and nine in ten within 7%, soft ones worst, but no intensity was compared with a measurement."}, "notes": ["By symmetry, the optical modes are 12Ag + 12Bg, seen in Raman spectra alone; and 11Au + 10Bu, seen in infrared spectra alone.", "The lines are at their harmonic, transverse frequencies. Stability away from Γ wasn't calculated. Only some are described one by one, mostly the strongest. Intensities are areas, averaged over directions and for a mole of the formula as it's written. A relative one has the largest as 100, and is null where symmetry forbids the line. Brackets give the direction of the field that is absorbed. Only the main shares of the kinetic energy are given. A line with no motion named may still stretch bonds.", "The values leave out spin–orbit coupling.", "The remaining notes are on the crystal's structure and ground state.", "The gap in r²SCAN is typically 20 to 30% too narrow, by our tests."], "caution": "Some of these results are doubtful; see the notes after them.", "values": {"infrared_active_lines": 21, "strongest_line_cm-1": 107, "its_intensity_km_per_mol": 2184, "total_intensity_km_per_mol": 9394, "highest_polar_longitudinal_frequency_cm-1": 1018, "lines": [{"frequency_cm-1": 41, "symmetry": "Ag", "relative_intensity": null, "raman_active": true, "kinetic_energy": "W 97%"}, {"frequency_cm-1": 107, "symmetry": "Bu (⊥ b)", "relative_intensity": 100, "raman_active": false, "kinetic_energy": "O 71%, W 29%", "motion": "stretches W–O"}, {"frequency_cm-1": 214, "symmetry": "Bu (⊥ b)", "relative_intensity": 9, "raman_active": false, "kinetic_energy": "W 51%, O 49%"}, {"frequency_cm-1": 294, "symmetry": "Au (∥ b)", "relative_intensity": 16, "raman_active": false, "kinetic_energy": "O 93%"}, {"frequency_cm-1": 315, "symmetry": "Bu (⊥ b)", "relative_intensity": 22, "raman_active": false, "kinetic_energy": "O 85%, W 15%"}, {"frequency_cm-1": 602, "symmetry": "Bu (⊥ b)", "relative_intensity": 94, "raman_active": false, "kinetic_energy": "O 100%", "motion": "stretches W–O"}, {"frequency_cm-1": 705, "symmetry": "Au (∥ b)", "relative_intensity": 56, "raman_active": false, "kinetic_energy": "O 96%", "motion": "stretches W–O"}, {"frequency_cm-1": 764, "symmetry": "Bu (⊥ b)", "relative_intensity": 82, "raman_active": false, "kinetic_energy": "O 96%", "motion": "stretches W–O"}, {"frequency_cm-1": 779, "symmetry": "Au (∥ b)", "relative_intensity": 31, "raman_active": false, "kinetic_energy": "O 97%", "motion": "stretches W–O"}, {"frequency_cm-1": 1045, "symmetry": "Bg", "relative_intensity": null, "raman_active": true, "kinetic_energy": "O 99%", "motion": "stretches W–O"}], "all_absorbing_lines_cm-1": [107, 115, 209, 214, 265, 265, 285, 294, 315, 326, 342, 348, 355, 361, 390, 602, 705, 764, 779, 989, 1017], "their_relative_intensities": [100, 0, 2, 9, 5, 0, 1, 16, 22, 0, 1, 1, 4, 4, 3, 94, 56, 82, 31, 0, 0]}, "structure": {"cell": {"a": 3.879, "b": 7.634, "c": 7.402, "beta": 89.95}, "sites": [["W", "4e", 0.0525, 0.2189, 0.2511], ["O", "4e", -0.0016, 0.2849, 1.0018], ["O", "4e", 0.0054, 0.5094, 0.7144], ["O", "4e", 0.4937, 0.7378, 0.2504]], "relaxed_in": "r²SCAN", "starting_structure": "a calculated one from the Materials Project"}, "ground_state": {"method": "r²SCAN", "program": "dft", "energy_above_hull_meV_per_atom": 5, "magnetic_order": "none"}, "notes_on_the_results": {"notes": ["The second strongest line, at 602 cm⁻¹, is 94% as strong as the strongest, so a small error could make them change places.", "The Born charges, as means over directions and each element's atoms, are 8.66 for W and −2.89 for O.", "The remaining notes are on the crystal's structure and ground state.", "The crystal lies 5 meV per atom above another structure of this formula, a measured one (COD 2106293) in space group P-1."]}, "run_times": {"this_property": ["r²SCAN DFPT Γ-point phonons, permittivity and Born charges with their ground state (16 atoms, 72 k-points, 360-point k-mesh for the field's response in a reduced basis): 4.1 min on 16 vCPUs (AMD EPYC)."]}}